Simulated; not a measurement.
{"formula": "CrF3", "space_group": "Fd-3m", "property": "effective masses", "method": {"name": "r²SCAN+U without spin–orbit coupling or phonons, as the bare bands' conductivity masses, averaged over each edge's carriers at 300 K", "program": "The DFT code and BoltzTraP2 26.3.1"}, "notes": ["The distance to the next band is the least at one k-point, among the states within 0.1 eV of the edge.", "The masses are averaged over magnetic domains.", "The moments are held in their order, which a real crystal may have lost at 300 K. Another order, even of nearly the same energy, can halve or double a heavy mass.", "These masses can depend strongly on the U, and with the same U two codes differed by a quarter in one of our tests. Real carriers in such a crystal may hop as small polarons, which are left out.", "The remaining notes are on the crystal's structure and ground state.", "In our tests on five chlorides and bromides, the gap in r²SCAN with a U was up to 1.5 eV too narrow. We have tested no fluoride, whose gap may be several eV too narrow.", "r²SCAN+U can choose the wrong magnetic order, or give one to a crystal that really has none."], "caution": "Some of these results are doubtful; see the notes after them.", "values": {"electron_mass_mₑ": 9.6, "electron_density_of_states_mass_mₑ": 12, "effective_density_of_conduction_states_at_300_K_per_cm3": 1e+21, "distance_to_the_next_conduction_band_of_its_spin_eV": 0.0, "hole_mass_mₑ": 34, "hole_density_of_states_mass_mₑ": 14, "effective_density_of_valence_states_at_300_K_per_cm3": 1.3e+21, "distance_to_the_next_valence_band_of_its_spin_eV": 0.0}, "structure": {"origin_choice": 2, "cell": {"a": 10.174}, "sites": [["Cr", "16c", 0, 0, 0], ["F", "48f", 0.3131, 0.125, 0.125]], "relaxed_in": "r²SCAN+U (U = 1 eV on Cr)", "starting_structure": "a calculated one from the Open Quantum Materials Database"}, "ground_state": {"method": "r²SCAN+U", "program": "dft", "energy_above_hull_meV_per_atom": 19, "magnetic_order": "antiferromagnetic"}, "notes_on_the_results": {"notes": ["The magnetic cell is twice as large as the crystal's primitive cell. That folds the bands, so the next band can be the same one, brought from another wavevector.", "The remaining notes are on the crystal's structure and ground state.", "The crystal lies 19 meV per atom above another structure of this formula, a measured one (COD 2102652) in space group R-3c.", "In rougher runs, whose k-points may differ, another magnetic order lies only 1.4 meV per Cr above the one that is given, and has a gap in r²SCAN+U that is about 0.5 eV narrower.", "In its magnetic order, a distortion shifts atoms by up to 0.02 Å, which is averaged out in the structure that is given."], "on_the_method": {"known_error": "We have no test on magnets or on bands as narrow as its electrons' and holes', whose masses depend strongly on the functional and the U, and whose real carriers often hop as small polarons."}}, "run_times": {"this_property": ["r²SCAN+U single point with band energies, 5 runs (32 atoms, 108 k-points, spin-polarised): from 38 s (bands at 18 k-points) to 5.1 min (bands at 320 k-points) on 16 vCPUs, summing to 14 min.", "BoltzTraP2, band interpolation and Boltzmann transport (32 atoms, 32 bands, 198 irreducible k-points): 6 s on 4 vCPUs (AMD EPYC).", "Together these used 3.7 vCPU-hours."]}}